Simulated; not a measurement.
{"formula": "RbPaO3", "space_group": "Pm-3m", "property": "relaxed structure and formation energy", "method": {"name": "r²SCAN", "program": "dft", "known_error": "On compounds of Pa to Cm in our tests, with or without rVV10, it missed over 50 measured formation enthalpies by 0.07 to 0.08 eV per atom and 147 volumes by 2.2% on average."}, "notes": ["A learned potential took the relaxation's first steps, and DFT finished it. No distortion of lower symmetry was looked for, except any that an order of spins or orbitals brings, so the crystal may be unstable against one.", "The values with spin–orbit coupling rest on a further run, with no atom moved. All the others leave it out. With Pa to Cm we haven't tested the coupling's effect on the formation energy against measurement, and it can differ much between functionals and between programs.", "The hull is built from a list of measured and predicted phases of these elements, in the same method. Most of those were relaxed by a learned potential and then loosely by DFT, which in a few left the potential's cell as it was.", "In our tests the cohesive energies of Th to Cm missed by up to 1 eV per atom.", "The formation energy is relative to bcc Rb, tetragonal Pa and O₂ molecules.", "Our list of phases has no other structure of this formula, so none was compared.", "Few compounds of Pa have been made, so a missing competing phase is likelier than usual.", "The relaxed crystal is itself among the listed phases, one from the Materials Project.", "Protactinium has no stable isotope, so this crystal is radioactive.", "Where empty 5f levels set the gap, that in r²SCAN can be far narrower than a hybrid functional's, and we haven't tested it against measurement.", "With spin–orbit coupling a gap in r²SCAN is usually too narrow, so it needn't be nearer the real one than the gap without."], "values": {"formation_energy_eV_per_atom": -3.357, "energy_above_hull_meV_per_atom": 0, "cohesive_energy_eV_per_atom": 6.49, "band_gap_eV": 3.38, "gap_is_direct": false, "least_direct_gap_eV": 3.58, "density_g_per_cm3": 7.19, "volume_Å3_per_atom": 16.83, "magnetic_order": "none", "formation_energy_with_spin_orbit_eV_per_atom": -3.377, "band_gap_with_spin_orbit_eV": 2.7, "least_direct_gap_with_spin_orbit_eV": 3.09, "dimensions_of_bonding": 3, "is_polar": false, "nearest_neighbours_Å": {"Pa–O": 2.19, "Rb–O": 3.1}, "neighbours": {"Rb": "12 O at 3.10 Å [RbO₁₂ cuboctahedron]", "Pa": "6 O at 2.19 Å [PaO₆ octahedron]", "O": "2 Pa at 2.19 Å (180° apart) and 4 Rb at 3.10 Å"}, "shortest_distances_of_other_pairs_Å": {"Rb–Pa": 3.79}, "lowest_mixture_of_other_formulas": [{"formula": "Rb3PaO4", "space_group": "P2/c", "share_of_atoms": 0.533, "formation_energy_eV_per_atom": -2.624, "structure_is_by_analogy": true}, {"formula": "Pa2O5", "space_group": "R-3m", "share_of_atoms": 0.467, "formation_energy_eV_per_atom": -3.848, "structure_is_from": "our own calculations"}], "energy_above_that_mixture_meV_per_atom": -161}, "structure": {"cell": {"a": 4.382}, "sites": [["Rb", "1a", 0, 0, 0], ["Pa", "1b", 0.5, 0.5, 0.5], ["O", "3c", 0, 0.5, 0.5]], "relaxed_in": "r²SCAN", "before_relaxation": {"source": "a calculated one from the Materials Project", "space_group": "Pm-3m", "cell": {"a": 4.381}, "sites": [["Rb", "1a", 0, 0, 0], ["Pa", "1b", 0.5, 0.5, 0.5], ["O", "3c", 0, 0.5, 0.5]]}}, "notes_on_the_results": {"notes": ["Through its 6 O, Pa shares corners with 6 Pa (Pa–O–Pa 180°). That count leaves out Rb.", "No moments survive from a start with parallel spins.", "The band gap is indirect, from Γ to R. The least direct gap lies at Γ."]}, "run_times": {"relaxation_and_ground_state": ["r²SCAN single point, 3 runs (5 atoms): from 3 s (108 k-points, spin-polarised) to 4 s (5×5×5 k-mesh) on 4 vCPUs (Intel Xeon), summing to 10 s.", "r²SCAN relaxation (5 atoms, 108 k-points, 5 steps): 4 s on 4 vCPUs (Intel Xeon 6975P-C).", "r²SCAN single point with band energies, 2 runs (5 atoms, 108 k-points): 1 s (bands at 4 k-points) and 3 s (bands at 49 k-points) on 4 vCPUs.", "r²SCAN+SOC single point with band energies, 2 runs (5 atoms, 5×5×5 k-mesh): 6 s (bands at 10 k-points) and 23 s (with a search for the band edges over many further k-points) on 4 vCPUs (Intel Xeon 6975P-C).", "Together these used 3.1 vCPU-minutes."]}}